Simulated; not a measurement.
{"formula": "Ta4S9Br8", "space_group": "I4mm", "property": "orbital make-up of the electronic states", "method": {"name": "r²SCAN+rVV10, with Löwdin's projections of the states", "program": "our DFT code", "known_error": "In our tests on 61 crystals, our DFT code and VASP agreed within 0.05 eV on a centre and 1 point on a share nine times in ten, but another choice of orbitals often changes a share by 10 to 60% of itself, and typically moves a centre by 0.1 eV, or by 0.3 for an early metal's d and 0.7 for a metal's p."}, "notes": ["Our DFT code projects the states on free atoms' orbitals, made orthogonal by Löwdin's method, and our own script averages over energy, so counts and shares are approximate.", "A shell's centre is the mean energy of the middle 80% of its filled states, over all its element's atoms, and its marks are the means around their 10% and 90% points. Its count includes its share of the bonds, so a formally empty shell has one too.", "Energies are from the valence-band top, and states are counted down to −17 eV. A shell may have gaps between its marks, so its centre is a mean and needn't be a level. Weight in a distant band can pull a mark far out, and the centre too.", "The shares of the highest filled and the lowest empty state are means over any states that are degenerate with them. Those within 0.3 eV can differ, since a flatter band nearby can outweigh that state.", "The rest of the states lies in shells that aren't named, such as most elements' outer s, or in no orbital, as between the atoms. Most metals' empty p shells aren't projected on, so their neighbours' counts and shares take in part of that weight.", "These states are calculated without spin–orbit coupling, which would split Br 4p and Ta 5d."], "caution": "The crystal's structure or ground state is in some doubt; see the notes after the results.", "values": {"filled_shells": {"Ta 5d": {"electrons_per_atom": 3.7, "centre_eV": null, "lower_mark_eV": null, "upper_mark_eV": -1.0}, "S 3p": {"electrons_per_atom": 4.2, "centre_eV": null, "lower_mark_eV": null, "upper_mark_eV": -1.3}, "Br 4p": {"electrons_per_atom": 5.3, "centre_eV": -2.33, "lower_mark_eV": -4.0, "upper_mark_eV": -1.1}}, "shares_within_0.3_eV_of_the_valence_band_top_percent": {"Ta 5d": 56, "Br 4p": 24, "S 3p": 17, "the rest": 4}, "shares_within_0.3_eV_of_the_conduction_band_bottom_percent": {"Ta 5d": 67, "Br 4p": 19, "S 3p": 10, "the rest": 4}, "shares_of_the_highest_filled_state_percent": {"Ta 5d": 54, "Br 4p": 24, "S 3p": 18, "the rest": 4}, "shares_of_the_lowest_empty_state_percent": {"Ta 5d": 69, "Br 4p": 17, "S 3p": 10, "the rest": 5}}, "structure": {"cell": {"a": 12.779, "c": 6.946}, "sites": [["Ta", "8d", 0.1828, 0, 0], ["S", "2a", 0, 0, 0.1113], ["S", "8c", 0.1348, 0.1348, 0.7552], ["S", "8c", 0.197, 0.197, 0.0042], ["Br", "8d", 0.2334, 0, 0.346], ["Br", "8d", 0.3604, 0, 0.8552]], "relaxed_in": "r²SCAN+rVV10", "starting_structure": "a measured one from the Crystallography Open Database"}, "ground_state": {"method": "r²SCAN+rVV10", "program": "our DFT code", "energy_above_hull_meV_per_atom": 3, "magnetic_order": "none"}, "notes_on_the_results": {"notes": ["Part of Ta 5d lies far down, among the s bands, which pull its lower mark down to −11.0 eV, and can pull its centre too, which comes out at −3.96 eV, so neither is given as a value.", "Part of S 3p lies far down, among the s bands, which pull its lower mark down to −7.1 eV, and can pull its centre too, which comes out at −4.04 eV, so neither is given as a value.", "The remaining notes are on the crystal's structure and ground state.", "In our tests on crystals of molecules, so narrow a gap in r²SCAN+rVV10 was typically 25 to 40% narrower than HSE06's."]}, "run_times": {"this_property": ["Our DFT code, r²SCAN+rVV10 single point with density of states (21 atoms, 4×4×4 k-mesh, 9×9×9 k-mesh for the density of states): 71 s on 16 vCPUs (AMD EPYC)."]}}